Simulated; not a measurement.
{"material": "amorphous C₈₁H₁₉ at 2.819 g/cm³", "nominal_atomic_percent": {"C": 81.0, "H": 19.0}, "how_its_cells_were_made": "Learned potentials (NEPs) cooled 6 melts of about 116 atoms (starting temperature 4000 K) at 8.8 to 140 K/ps, at the stated density. Of several coolings of each, the amorphous one of lowest energy was annealed by the learned potential PET-MAD. The amorphous ones were 6 from NEP89. VASP, in r²SCAN+rVV10 without spin, then relaxed each glass's atoms at 0 K. Springs hindered gas molecules from forming while it was hot. The density is an input. So fast a quench leaves far more dangling bonds than a real film has, and the composition may really crystallise or unmix.", "cell": "Number 6 of 6. One cell's values scatter about the glass's.", "atoms_in_the_cell": {"C": 94, "H": 22}, "structure": {"method": "A learned potential's quench, last relaxed in r²SCAN+rVV10 by our DFT code.", "cubic_cell_side_angstrom": 8.786, "positions_angstrom": {"C": [[6.85, 3.05, 4.06], [4.91, 7.38, 8.61], [7.33, 2.93, 0.73], [1.1, 0.41, 5.05], [4.95, 3.12, 0.39], [8.11, 4.75, 7.91], [1.66, 1.98, 1.62], [2.79, 5.16, 4.83], [6.35, 7.91, 0.18], [3.73, 5.12, 8.56], [2.67, 6.43, 1.84], [8.65, 1.8, 3.69], [6.66, 0.49, 8.38], [6.63, 6.82, 3.91], [1.33, 7.99, 0.27], [6.58, 1.45, 0.84], [7.28, 5.57, 4.45], [5.57, 2.35, 3.42], [7.2, 5.65, 8.44], [2.8, 4.95, 6.33], [0.42, 5.33, 7.15], [5.23, 5.19, 6.47], [8.11, 4.94, 1.99], [5.55, 6.71, 6.12], [0.06, 7.18, 0.64], [1.63, 3.31, 7.69], [1.26, 0.66, 8.67], [4.44, 5.05, 2.79], [1.79, 8.51, 2.57], [7.58, 1.76, 4.77], [6.26, 8.0, 1.7], [1.87, 4.01, 4.14], [8.36, 3.52, 1.92], [0.38, 6.74, 6.56], [2.53, 0.11, 5.38], [0.33, 2.56, 7.52], [4.56, 0.19, 6.83], [3.66, 3.75, 0.42], [6.97, 5.6, 1.74], [8.54, 7.15, 2.17], [6.54, 4.39, 4.61], [3.6, 3.84, 2.29], [0.28, 1.13, 7.85], [3.1, 0.51, 6.73], [4.75, 7.83, 2.05], [5.14, 6.75, 4.55], [6.73, 0.53, 4.71], [8.27, 0.75, 2.59], [5.84, 0.87, 3.48], [3.66, 1.23, 2.58], [0.36, 4.15, 4.33], [4.23, 7.82, 4.3], [6.12, 5.23, 0.59], [8.74, 5.57, 4.18], [2.12, 2.67, 4.73], [2.99, 7.62, 4.91], [7.92, 7.55, 7.08], [7.82, 0.41, 7.31], [1.31, 1.56, 4.05], [2.12, 4.14, 2.65], [2.18, 6.5, 4.91], [8.24, 3.18, 3.38], [3.8, 0.98, 0.97], [3.92, 5.03, 7.09], [2.63, 2.88, 8.5], [2.09, 1.18, 2.76], [0.18, 8.03, 4.46], [5.43, 1.1, 7.72], [1.76, 5.56, 2.34], [7.02, 6.93, 2.38], [6.01, 2.06, 6.73], [7.08, 1.23, 6.07], [3.88, 8.27, 0.89], [4.18, 6.26, 1.91], [0.29, 8.28, 2.93], [0.3, 5.83, 2.66], [4.3, 5.34, 4.28], [4.65, 7.51, 7.12], [2.41, 1.59, 0.41], [8.12, 3.38, 8.27], [2.39, 7.8, 1.34], [7.34, 7.93, 4.75], [5.18, 4.49, 5.13], [6.78, 0.61, 2.18], [5.05, 1.68, 0.36], [4.31, 2.58, 2.87], [4.76, 5.98, 0.48], [6.08, 3.77, 0.61], [0.68, 6.67, 5.02], [6.97, 7.19, 6.03], [4.53, 0.05, 3.23], [1.57, 4.61, 7.05], [1.11, 3.33, 1.71], [7.56, 7.08, 8.48]], "H": [[4.95, 0.34, 5.83], [1.87, 2.72, 5.78], [1.74, 7.46, 8.21], [2.92, 1.56, 6.87], [8.74, 1.11, 1.67], [1.26, 3.83, 0.77], [2.61, 8.75, 7.51], [0.04, 2.65, 6.47], [2.3, 8.03, 3.37], [0.09, 3.83, 5.33], [5.48, 4.75, 2.69], [3.12, 0.78, 4.77], [2.76, 5.6, 8.7], [6.01, 4.76, 7.07], [0.64, 0.85, 5.91], [1.28, 7.26, 6.88], [3.66, 7.09, 6.94], [3.18, 2.43, 4.7], [6.43, 2.97, 7.15], [5.25, 2.33, 6.01], [4.73, 3.52, 5.23], [0.48, 6.19, 0.46]]}}, "density": {"method": "It's an input.", "g_per_cm3": 2.82}, "pressure": {"method": "The static pressure at that density, in r²SCAN+rVV10 by our DFT code.", "known_error": "It was within 1.5 GPa of VASP's in 19 films. It depends on the quench, and isn't a prediction of a deposited film's stress.", "gpa": 6.6}, "thermal_conductivity": {"method": "Calculated by the harmonic theory of Allen and Feldman, in r²SCAN+rVV10 without spin, by our plane-wave PAW DFT code. That relaxed the cell's atoms again at its volume, to 0.003 eV/Å, and found its force constants by perturbation theory, at 500 eV and the k-point (¼, ¼, ¼). They were interpolated to 4×4×4 wavevectors. The long-ranged forces of the Born charges are left out in this cell, where the filled and empty levels at that k-point, which may be a defect's, lie within 0.5 eV, and the levels there are smeared by 0.05 eV. A mode's diffusivity sums its couplings to the others by the heat flux, and we gave that sum's delta function a Gaussian's standard deviation of 2.9 meV, which is four spacings of the lower half of the modes. The modes have Bose–Einstein statistics, and the structure is frozen at every temperature. Anharmonicity, the long free paths of sound waves, any electrons' heat and a film's interfaces are left out.", "known_error": "It failed its check, and can read far too low. For 17 films of silicon nitride, silicon and carbon at room temperature, it gave a median 0.7 of the measured value, and 0.4 to 1.0 for eight in ten. It told them apart no better than one constant does. Hydrogenated silicon came out at a third of the measured value, and a bulk diamond-like carbon at under a tenth. Three carbon films read 0.8 to 1.5 at room temperature, and 0.4 to 0.9 at 100 K.", "cautions": ["Some of these results are doubtful; see the notes after them."], "at_300_k_w_per_m_k": 2.08, "along_x_y_and_z_at_300_k_w_per_m_k": [2.36, 2.33, 1.54], "by_temperature_w_per_m_k": {"100 K": 0.455, "150 K": 0.89, "200 K": 1.33, "250 K": 1.73, "300 K": 2.08, "400 K": 2.6, "500 K": 2.94, "600 K": 3.17}, "notes_on_the_results": {"cautions": ["In this cell, halving or doubling the Gaussian changes the value at 300 K by 14%.", "In this cell, halving or doubling the Gaussian changes the value at 100 K by 42%."]}}, "run_times": ["r²SCAN+rVV10 relaxation, perturbation theory and Allen–Feldman sums in our DFT code (116 atoms): 332 s on 16 vCPUs (AMD EPYC)."]}